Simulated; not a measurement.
{"formula": "Ba2LuTaO6", "space_group": "Fm-3m", "property": "vacancy", "of": {"defect": "Ta vacancy", "charge": 0}, "method": {"name": "r²SCAN supercell, relaxed in a fixed cell", "program": "dft", "known_error": "In 25 pure metals the vacancy's energy was 0.3 eV from the measured one on average and up to 1.1 eV off, and five vacancies other than O's in compounds with a gap were 0.2 to 1.1 eV too low; no alloy or metallic compound was checked, and of magnetic compounds only two oxides, whose O vacancies were 0.3 and 0.9 eV too high."}, "notes": ["It is in a supercell of 60 atoms that repeats every 10.3 Å.", "In the compound the chemical potential of Ta is at most its element's, and wherever it is lower, the vacancy costs less by as much.", "Only the neutral defect was calculated, though in a crystal with a gap a charged one may cost less.", "The values leave out spin–orbit coupling.", "The remaining notes are on the crystal's structure and ground state.", "In a wide-gap oxide of Ti, V, Nb, Ta, Mo or W, the gap in r²SCAN is typically 0 to 15% below the measured edge of absorption, by our tests.", "With spin–orbit coupling a gap in r²SCAN is usually too narrow, so it needn't be nearer the real one than the gap without."], "caution": "Some of these results are doubtful; see the notes after them.", "structure": {"cell": {"a": 8.385}, "sites": [["Ba", "8c", 0.25, 0.25, 0.25], ["Lu", "4a", 0, 0, 0], ["Ta", "4b", 0.5, 0.5, 0.5], ["O", "24e", 0.2621, 0, 0]], "relaxed_in": "r²SCAN", "starting_structure": "a calculated one from the Materials Project"}, "values": {"formation_energy_with_its_atom_put_in_its_element_eV": 17.77, "the_same_with_no_atom_moved_eV": 19.87, "element_as": "bcc Ta (space group Im-3m)", "change_of_net_moment_muB": 1.0}, "ground_state": {"method": "r²SCAN", "program": "dft", "energy_above_hull_meV_per_atom": 0, "magnetic_order": "none"}, "notes_on_the_results": {"notes": ["Relaxing moves the nearest atoms: 6 O by between 0.89 Å inwards and 0.20 Å outwards. That counts only the distance from the site, and the whole move is up to 1.68 Å. The distances that shorten by 0.4 Å or more, to under 3.6 Å, are 2 O–O from 2.82 to 1.44 Å, 1 Ba–O from 5.05 to 3.38 Å, 1 O–O from 2.82 to 2.35 Å and 1 O–O from 3.99 to 2.95 Å.", "The crystal's gap in r²SCAN is 3.96 eV, and the vacancy leaves 3.0 electrons in it, about 0.5 eV above the valence band, and 1.0 empty states in it, about 0.7 eV above the valence band. Further empty levels lie down to about 0.1 eV under the conduction band, and further filled levels lie up to about 0.2 eV above the valence band.", "Many real oxides, nitrides and halides trap a hole on one or two anions beside a cation's vacancy, and a functional without exact exchange tends to spread it. So such a vacancy's empty levels may lie much deeper in the gap, and nothing here shows that it is a shallow acceptor.", "One Ba lies 7.0 Å away, about as far as the supercell reaches, yet its bond to one O, which is 4.7 Å from the defect, goes from 2.99 to 3.20 Å. So the distortion may be that of the defect and its copies together, and a lone one's may differ. A learned potential (PET-OMat) gave DFT its first guess. It also pushed the atoms around this vacancy to look for other minima, and the lowest that it reached in that way led DFT to the form that counts. Such a search can miss a still lower one. Four further starting structures for DFT had a new bond or two between the vacancy's anions, or one anion moved into the empty site. Those gave no clearly lower form. Also relaxed: the same site from a starting structure with an anion in the empty site, 0.02 eV higher (its largest move is O's 1.61 Å, its shortest new contact is O–O at 1.42 Å and its highest filled level lies about 0.6 eV above the valence band); the same site from a starting structure with bonded anions, 0.59 eV higher (its largest move is O's 1.13 Å, its shortest new contact is O–O at 1.40 Å and its highest filled level lies about 1.0 eV above the valence band); the same site from a starting structure with bonded anions, 1.02 eV higher (its largest move is O's 1.09 Å, its shortest new contact is O–O at 1.41 Å and its highest filled level lies about 1.0 eV above the valence band); the same site from the undistorted crystal, 1.13 eV higher."]}, "run_times": {"this_property": ["The learned potential PET-OMat, relaxations of a supercell with a vacancy (59 atoms, 1 defect position): 30 s on 16 vCPUs (AMD EPYC).", "r²SCAN relaxation in a fixed cell, 13 runs (8 k-points): from 28 s (60 atoms, 5 steps) to 2.6 min (59 atoms, 23 steps) on 16 vCPUs (Intel Xeon), summing to 17 min.", "r²SCAN single point, 17 runs: from 18 s (59 atoms, 8 k-points, spin-polarised) to 3.6 min (59 atoms, 3×3×3 k-mesh, spin-polarised) on 16 vCPUs (Intel Xeon), summing to 18 min.", "r²SCAN single point, 2 runs (10 atoms): 13 s (48 k-points) and 23 s (162 k-points) on 4 vCPUs (Intel Xeon).", "Together these used 9.5 vCPU-hours.", "Its runs, timed or not, include those on the perfect crystal, but not any shared ones behind its element's energy."]}}